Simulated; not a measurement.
{"formula": "Li3WRh4", "space_group": "I4/mmm", "property": "electric field gradients and quadrupole couplings", "method": {"name": "r²SCAN", "program": "dft", "known_error": "In our tests on 74 crystals, 83 quadrupole couplings of various elements lay typically 10% from the measured ones, and within 25% four times in five, though small ones can be far off."}, "notes": ["The gradients are for atoms at rest. Vzz is the tensor's principal value of largest size. A coupling is the size of eQVzz/h, for the isotope's tabulated quadrupole moment Q (Stone, IAEA, INDC(NDS)-0833, 2021). A site's number counts its element's sites in the structure's order.", "Spin–orbit coupling is left out, which can move the gradients at and beside W. In our tests it moved some heavy elements' by next to nothing, and Bi's in Bi₂Se₃ by over half.", "We haven't compared a gradient at W with measurement, so the known error doesn't cover it."], "caution": "Some of these results are doubtful; see the notes after them.", "values": {"sites": {"Li1": {"Vzz_1e21_V_per_m2": -0.06, "asymmetry": 0.0, "Vzz_axis": "along c (towards a neighbouring Li)", "isotope": "7Li", "quadrupole_coupling_size_MHz": 0.058, "highest_NQR_line_MHz": 0.029}, "Li2": {"Vzz_1e21_V_per_m2": 0.01}, "W": {"Vzz_1e21_V_per_m2": -2.28, "asymmetry": 0.0}, "Rh": {"Vzz_1e21_V_per_m2": -5.49, "asymmetry": 0.54}}}, "structure": {"cell": {"a": 4.2, "c": 11.591}, "sites": [["Li", "2a", 0, 0, 0], ["Li", "4e", 0, 0, 0.2462], ["W", "2b", 0, 0, 0.5], ["Rh", "8g", 0, 0.5, 0.1271]], "relaxed_in": "r²SCAN", "starting_structure": "a guess, made by putting other elements into another crystal's structure, and relaxing or resizing it with learned potentials"}, "ground_state": {"method": "r²SCAN", "program": "dft", "energy_above_hull_meV_per_atom": 0, "magnetic_order": "none"}, "notes_on_the_results": {"notes": ["At W and Rh, a coarser mesh of k-points may change the gradient by up to a quarter, or by 0.04 × 10²¹ V/m² where it is small.", "At Li2 the asymmetry comes out as 0.00, with Vzz along c, and 7Li's coupling and highest NQR line as 0.013 and 0.007 MHz. Only Vzz is given as a value, and it shows only that the gradient is near zero, since in a metal so small a one may be mostly the k-mesh's noise."]}, "run_times": {"this_property": ["r²SCAN single point with electric field gradients (8 atoms, 4,000 k-points): 14 s on 16 vCPUs (Intel Xeon).", "r²SCAN single point with electric field gradients (8 atoms, 1,944 k-points): 38 s on 4 vCPUs (Intel Xeon).", "Together these used 6.3 vCPU-minutes."]}}